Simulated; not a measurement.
{"property": "capture of carriers at a defect's level", "host": "silicon", "formula": "Si", "space_group": "Fd-3m", "defect": "B on a site of Si next to Zn on a site of Si", "symbol": "B_Si–Zn_Si", "level": "(-1/-2)", "series": ["Capture at the levels of B_Si–Zn_Si in silicon", "Capture at the (-1/-2) level of B_Si in silicon, alone and with a neighbouring defect", "Capture at the (-1/-2) level of Zn_Si in silicon, alone and with a neighbouring defect"], "method": "Every value is calculated by DFT, and not measured, in our plane-wave PAW DFT code. Each is under its method's name: the screened hybrid HSE06; DD-r²SCAN, which is r²SCAN with a share of 1/ε∞ = 0.089 of unscreened exact exchange; the middle-range hybrid HISS; or plain r²SCAN, whose gap is too narrow. The cell has 216 sites, on r²SCAN's lattice, with a shifted 2×2×2 k-mesh and smooth cutoffs centred on 300 eV (HSE06 and HISS) and 360 eV (DD-r²SCAN and r²SCAN). Each charge's start came from a search of many sites, shapes and spins in r²SCAN and HSE06, on an earlier build. HSE06 relaxed those starts. To find two states that a downhill path joins, one charge's structure is then given the other charge and relaxed. Each method relaxed both states at those spins, and followed each along the line through the minima, with closed shells kept unpolarised. Lower electronic states were searched for at both minima's structures, and not at the other points. The points take a looser SCF tolerance than the default, which moved a test's energy by under 0.2 meV. Where the carrier leaves its orbital on the defect, the difference of the two curves is extended as a straight line. Levels have Kumagai and Oba's correction (Phys. Rev. B 89, 195205), and count from that method's own band edges. Cross-sections follow Alkauskas, Yan and Van de Walle (Phys. Rev. B 90, 075202), on each method's anharmonic curves. All take HSE06's electron–phonon coupling with the bands within 26 meV of the edge, uncorrected for the cell's charge, and a point charge's Sommerfeld factor at HSE06's harmonic mean mass. That analysis is by our own code. There is no spin–orbit coupling, dispersion term, vibrational entropy or narrowing of the gap by vibrations.", "lab_check": {"result": "This kind missed most of the marks that were set before it was compared with measurements. Only its levels passed. The figures are HSE06's, mostly for Si, Ge and GaN, and no gate oxide or silicon nitride was checked.", "levels": "Passed in HSE06 and DD-r²SCAN, and missed in the other two. 55 of 57 were found, and missed by 0.13 eV on average (10% of the gap), and by up to 0.67. DD-r²SCAN's missed by 0.13, HISS's by 0.18 and r²SCAN's by 0.28. Differences within a host missed by 0.14 eV, which is 90% of their mean size, though those over 0.2 eV had the right sign in 93% of pairs. The only three in oxides (Ga₂O₃ and ZnO) were all about 0.4 eV too shallow (34 to 71% of their depth). HSE06's gaps of GaN and AlN are 8% too narrow, and the other hybrids' 5 to 16% too wide. Oxides' gaps may be further off.", "relaxation_energies": "Missed. 20 were too large by 0.17 eV on average (53% of the measured mean), as an offset and not a factor, and the other hybrids' were larger still. In GaN about 0.07 eV of that comes from how the measured ones are defined. Changes within a host were good to 28%, and those over 0.1 eV had the right sign in 96% of pairs. Ten phonon energies were 37% too low, largely as they leave out the ions beyond the cell.", "light": "Missed. All 16 energies were too low, by 0.45 eV on average (17%; DD-r²SCAN's missed by 12% and HISS's by 11%) and by up to 1.3 in ZnO, though changes over 0.2 eV within a host all had the right sign. Ten widths in GaN were within 11% on average, but their order was unreliable.", "cross_sections": "Missed badly. 30 of 44 got a value. The 16 that release under three times their relaxation energy were off by a median factor of 10, and by up to 10⁵. The other 14 were off by a median factor of about 6,000, and by up to 10¹⁰ or more, nearly all too low, as were all 7 at attractive centres.", "barriers": "Missed. The cross-sections' own had a value for only 11, which missed by 0.02 eV on average, or as much as their size. Of the 16 classical barriers on the curves, 8 were under 0.1 eV, and the rest were 0.12 to 2.3 eV. So a high barrier or a small cross-section here doesn't show that the real capture is slow."}, "known_error": "A random sample, of 69 levels of 25 defects, was repeated in HSE06 in a cell about twice as large, at one k-point. In gaps over 2 eV the levels moved by 0.3% of the gap on average, the relaxation energies by 1.5% of their mean and the barriers by 5% of theirs. In narrower gaps those were 1.3%, 7% and 27%, the last mostly in a few cases. Cross-sections typically moved under twofold, but at worst by over 10⁵ (in Ge). By the later, fuller set of those repeats, about one in nine distances between the minima, and one in seven Huang–Rhys factors, moved by 10% or more. Searching 26 crossings in all coordinates changed their barriers by about 20% of their mean, and lowered 5 by over 0.1 eV. In a small cell, VASP's HSE06 repeated 172 sums of the two relaxation energies to 0.3% of their mean in the wider gaps, and to 0.5% in the narrower. In one more it ended in another electronic state, and was 55% higher. A barrier that rests on an extended curve is rough. Searching 61 defects again, with three times the random moves, found a lower state at 7 of their 183 stable charges (4%).", "definitions": "Q is the mass-weighted distance along the straight line from the higher charge's minimum (x = 0) to the lower's (x = 1). A charge's relaxation energy is its energy at the other's structure above its own minimum. Its phonon energy is from the cell's curvature along Q about that minimum, and its Huang–Rhys factor counts the phonons in its relaxation. A barrier on the curves is the least classical energy at which the two states meet, with the carrier at its band's edge. Tunnelling or a crossing off the line can make a real activation energy far lower, and a repulsive centre's field adds to it. Marcus's is (released − λ)²/4λ, for the mean relaxation energy λ, where the two are within twofold. A capture is inverted if it releases more than the final charge's relaxation energy. Light's energies are vertical ones, between the level and that band's edge. They're given where they lie in the gap and both charges keep the carrier on the defect, and don't show that it glows. A width is at half height, for a Gaussian. It takes one vibration along the line for all those in the cell, and so is narrower than they would give wherever soft and stiff ones both take part. A cross-section is for direct capture by many phonons alone, into one final structure, and is the coefficient over √(3kT/m), with the density-of-states mass. It leaves out capture through excited or hydrogen-like states, other vibrations, Auger capture and light, so a real one can be far larger. The carrier is taken to be in its band, though many oxides trap holes by themselves. A host's atom between the sites, with an empty site beside it, has sometimes just swung aside by about 1 Å, with its bonds whole. A small v is a vacancy.", "notes_with_values_in_HSE06_unless_they_name_another_method": ["Some of these results are doubtful; see the notes after them."], "band_gap_eV": {"HSE06": 1.14, "DD-r²SCAN": 1.15, "HISS": 1.42, "r²SCAN": 0.77}, "level_above_valence_band_eV": {"HSE06": 0.83, "DD-r²SCAN": 0.77, "HISS": 1.08, "r²SCAN": 0.57}, "distance_between_the_minima_u½Å": {"HSE06": 3.56, "DD-r²SCAN": 3.5, "HISS": 3.64, "r²SCAN": 3.28}, "longest_move_of_an_atom_Å": {"HSE06": 0.41, "DD-r²SCAN": 0.4, "HISS": 0.42, "r²SCAN": 0.37}, "states": [{"charge": -1, "net_spin_μB": 0, "structure_in_HSE06": "One B lies 0.50 Å from a 4-fold site of Si, with 3 Si at 2.04 Å. One Zn lies on a 4-fold site of Si, with 3 Si at 2.35 Å. Those two atoms are 3.05 Å apart.", "relaxation_energy_eV": {"HSE06": 0.26, "DD-r²SCAN": 0.23, "HISS": 0.36, "r²SCAN": 0.16}, "phonon_energy_meV": {"HSE06": 14, "DD-r²SCAN": 14, "HISS": 16, "r²SCAN": 13}, "Huang_Rhys_factor": {"HSE06": 19.0, "DD-r²SCAN": 17.0, "HISS": 23.0, "r²SCAN": 13.0}}, {"charge": -2, "net_spin_μB": 1, "structure_in_HSE06": "One B lies on a 4-fold site of Si, with 3 Si at 2.03 Å and 1 Zn at 2.42 Å. One Zn lies on a 4-fold site of Si, with 3 Si at 2.40 Å and 1 B at 2.42 Å. Those two atoms are 2.42 Å apart.", "relaxation_energy_eV": {"HSE06": 0.27, "DD-r²SCAN": 0.26, "HISS": 0.28, "r²SCAN": 0.23}, "phonon_energy_meV": {"HSE06": 17, "DD-r²SCAN": 17, "HISS": 17, "r²SCAN": 18}, "Huang_Rhys_factor": {"HSE06": 16.0, "DD-r²SCAN": 15.0, "HISS": 17.0, "r²SCAN": 13.0}}], "electron_capture": {"reaction": "B_Si–Zn_Si(-1) + e⁻ → B_Si–Zn_Si(-2)", "centre": "repulsive", "energy_released_eV": {"HSE06": 0.31, "DD-r²SCAN": 0.38, "HISS": 0.34, "r²SCAN": 0.2}, "barrier_on_the_curves_eV": {"HSE06": 0.0, "DD-r²SCAN": 0.03, "HISS": 0.01, "r²SCAN": 0.0}, "Marcus's_barrier_eV": {"HSE06": 0.0, "DD-r²SCAN": 0.02, "HISS": 0.0, "r²SCAN": 0.0}, "emitted_light_eV": {"DD-r²SCAN": 0.12, "HISS": 0.06}, "absorbed_light_that_frees_the_carrier_eV": {"HSE06": 0.57, "DD-r²SCAN": 0.61, "HISS": 0.7, "r²SCAN": 0.36}, "direct_multiphonon_cross_section_at_300_K_cm²": {"HSE06": 2.3e-16, "DD-r²SCAN": 1.3e-16, "HISS": 2.5e-16, "r²SCAN": 1.3e-16}, "its_range_among_the_hybrids_in_decades": 0.3, "in_HSE06": {"coupling_eV_per_u½Å": 0.0074, "coupling_taken_at": "B_Si–Zn_Si(-2)", "Sommerfeld_factor_at_300_K": 0.034, "coefficient_at_300_K_cm³_per_s": 4.9e-09, "cross_section_cm²": {"150 K": 1.1e-16, "450 K": 2.9e-16}, "its_activation_energy_near_300_K_eV": 0.02}}, "hole_capture": {"reaction": "B_Si–Zn_Si(-2) + h⁺ → B_Si–Zn_Si(-1)", "centre": "attractive", "energy_released_eV": {"HSE06": 0.83, "DD-r²SCAN": 0.77, "HISS": 1.08, "r²SCAN": 0.57}, "barrier_rests_on_an_extended_curve_in": "DD-r²SCAN and r²SCAN", "barrier_on_the_curves_eV": {"HSE06": "not found, as the level stops moving", "DD-r²SCAN": "1.1 to 1.6, by where the extension begins", "HISS": "not found, as the level stops moving", "r²SCAN": "0.6 to over 2.5, by where the extension begins"}, "Marcus's_barrier_eV": {"HSE06": 0.3, "DD-r²SCAN": 0.28, "HISS": 0.45, "r²SCAN": 0.18}, "emitted_light_eV": {"HSE06": 0.57, "DD-r²SCAN": 0.54, "HISS": 0.72, "r²SCAN": 0.41}, "its_width_at_0_K_eV": {"HSE06": 0.12, "DD-r²SCAN": 0.11, "HISS": 0.16}, "absorbed_light_that_frees_the_carrier_eV": {"HSE06": 1.1, "DD-r²SCAN": 1.03, "HISS": 1.36}, "no_cross_section": "The curves give none."}, "agreement_between_methods": {"the_level_lies": {"in the gap's upper half": "HSE06, DD-r²SCAN, HISS and r²SCAN"}, "the_electron's_capture_is": {"inverted": "HSE06, DD-r²SCAN and HISS", "not inverted": "r²SCAN"}, "the_hole's_capture_is": {"inverted": "HSE06, DD-r²SCAN, HISS and r²SCAN"}, "range_of_λ_among_the_hybrids_as_percent_of_its_mean": 27}, "atoms_in_HSE06": {"orbital_that_takes_the_carrier": "By Löwdin's projections at x = 0.5 and one k-point, which can make like atoms differ, it has 44% on B1 (mostly p), 5% on Si7 (mostly p) and 5% on Si9 (mostly p), and 8% on the half of the atoms that is furthest from the defect.", "bonds_and_near_distances_that_change_most_Å_from_-1_to_-2": ["B1–Zn1 3.046 → 2.419", "Si4–Zn1 2.346 → 2.397", "Si6–Zn1 2.347 → 2.397", "Si5–Zn1 2.346 → 2.396", "Si1–Si7 2.401 → 2.389", "Si8–Si2 2.401 → 2.389"], "columns": "atom | place at x = 0, in Å from the defect's middle | move to x = 1, in Å | moments at x = 0 and 1, in μB", "nearest_atoms": ["B1 | -0.88 0.88 0.88 | 0.13 -0.13 -0.13 | 0.00 0.30", "Zn1 | 0.88 -0.88 -0.88 | -0.24 0.23 0.24 | 0.00 0.15", "Si1 | 0.66 1.83 1.83 | -0.02 -0.03 -0.03 | 0.00 0.04", "Si2 | -1.83 1.83 -0.66 | 0.03 -0.03 0.02 | 0.00 0.04", "Si3 | -1.83 -0.65 1.83 | 0.03 0.02 -0.03 | 0.00 0.04", "Si4 | 2.13 0.66 -2.13 | -0.04 -0.05 0.04 | 0.00 0.02", "Si5 | -0.66 -2.13 -2.13 | 0.05 0.04 0.04 | 0.00 0.02", "Si6 | 2.13 -2.13 0.66 | -0.04 0.04 -0.05 | 0.00 0.02", "Si7 | -0.59 3.28 3.28 | 0.02 -0.02 -0.02 | 0.00 0.04", "Si8 | -3.28 3.28 0.59 | 0.02 -0.02 -0.02 | 0.00 0.04", "Si9 | -3.28 0.59 3.28 | 0.02 -0.02 -0.02 | 0.00 0.04"]}, "curves_in_HSE06": {"columns": "x | Q in u½Å | the cell's energy in eV above its own minimum, of B_Si–Zn_Si(-1) | of B_Si–Zn_Si(-2). Brackets mark a point that the curve leaves out, as one charge's electrons are changing their state there or before it, and a dash one that wasn't obtained.", "points": ["-2.66 | -9.46 | 2.595 | (3.003)", "-2.00 | -7.11 | 1.412 | (1.910)", "-1.37 | -4.87 | 0.625 | 1.159", "-0.73 | -2.59 | 0.163 | 0.650", "0.00 | 0.00 | 0.000 | 0.272", "0.25 | 0.89 | 0.017 | 0.171", "0.50 | 1.78 | 0.067 | 0.087", "0.75 | 2.67 | 0.146 | 0.025", "1.00 | 3.56 | 0.258 | 0.000", "1.62 | 5.75 | (0.713) | 0.298", "1.83 | 6.49 | – | 0.592", "2.27 | 8.08 | – | 2.240"]}, "repeats": {"HSE06_in_64_sites_at_one_k_point": {"level_above_valence_band_eV": 0.94, "distance_u½Å": 3.46, "relaxation_energies_eV": [0.22, 0.27], "barriers_eV": {"electron": 0.01, "hole": "over 0.6"}, "sum_of_that_cell's_own_two_relaxation_energies_at_those_structures_eV": {"HSE06 in our DFT code": 0.491, "HSE06 in VASP 6.6.1, at 600 eV": 0.491}}}, "host_crystal": {"primitive_cell_Å": ["0.0000 2.7221 -2.7221", "-2.7221 -2.7221 0.0000", "0.0000 2.7221 2.7221"], "supercell_matrix": [[-3, -6, -3], [-3, 0, 3], [-3, 0, -3]], "nearest_image_Å": 16.3, "means_over_directions_in_HSE06": {"optical_permittivity": 11.22, "static_permittivity": 11.2}, "masses_of_one_band_and_valley_in_HSE06": {"electron": {"density_of_states": 0.32, "harmonic_mean": 0.26}, "hole": {"density_of_states": 0.57, "harmonic_mean": 0.22}}}, "notes_on_the_results": {"notes_with_values_in_HSE06_unless_they_name_another_method": ["In the search for starts this pair at -2 lay above its separated parts at every Fermi level, so there it isn't bound, and would last only while they can't move.", "In HSE06 and HISS the level stops moving along the line before it reaches the valence band. An excited state, which an extended curve may follow, or other motions could still take it there, so this doesn't show that holes are captured slowly.", "In r²SCAN the range of the hole's barrier includes an extension from a point at which two orbitals seem to mix, which tends to be too high.", "In r²SCAN the curves leave out one or more points at or between the minima, from where the energy or slope breaks from their trend, so barriers beyond that are less sure."]}, "run_times": ["HSE06 relaxation and search for lower electronic states in our DFT code, 3 runs (216 atoms): 27 to 42 s each on one H200.", "HSE06 in our DFT code: both charges' relaxations, the points of both curves, and the searches for lower electronic states (216 atoms): 264 s on one H200.", "HSE06 relaxation of the perfect supercell, and band edges in the primitive cell, in our DFT code, 2 runs (64 to 216 atoms): 11 to 23 s each on one H200.", "HSE06 electron–phonon couplings with the band edges in our DFT code (216 atoms): 195 s on one H200.", "DD-r²SCAN in our DFT code: both charges' relaxations, the points of both curves, and the searches for lower electronic states (216 atoms): 436 s on one H200.", "DD-r²SCAN relaxation of the perfect supercell, and band edges in the primitive cell, in our DFT code (216 atoms): 19 s on one H200.", "HISS in our DFT code: both charges' relaxations, the points of both curves, and the searches for lower electronic states (216 atoms): 369 s on one H200.", "HISS relaxation of the perfect supercell, and band edges in the primitive cell, in our DFT code (216 atoms): 29 s on one H100.", "r²SCAN in our DFT code: both charges' relaxations, the points of both curves, and the searches for lower electronic states (216 atoms): 1,974 s on 32 vCPUs (AMD EPYC).", "r²SCAN relaxation of the perfect supercell, and band edges in the primitive cell, in our DFT code (216 atoms): 34 s on 32 vCPUs (AMD EPYC).", "HSE06 in our DFT code: both charges' relaxations, the points of both curves, and the searches for lower electronic states (64 atoms): 65 s on one H100."]}